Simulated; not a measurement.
{"formula": "Cs2NbOF5", "space_group": "I4mm", "property": "refractive index and optical absorption", "method": {"name": "r²SCAN by independent particles, moved to HSE06's gap, without excitons, local fields, phonons or spin–orbit coupling", "program": "dft", "known_error": "In our tests on 54 crystals with direct gaps over 1.2 eV, it missed the refractive index measured below the gap by 3% on average, while Abbe numbers were about a quarter too high, and absorption near the edge was often only half the measured."}, "notes": ["The onsets share the error of HSE06's gap. In our tests on 35 oxides of early transition metals to which it gave over 4 eV, HSE06's gap was always wider than the measured one, mostly an edge of absorption, by 1.0 eV on average.", "Coordinates of k are in the reciprocal axes of the conventional cell.", "The remaining notes are on the crystal's structure and ground state.", "In a wide-gap oxide of Ti, V, Nb, Ta, Mo or W, the gap in r²SCAN is typically 0 to 15% below the measured edge of absorption, by our tests."], "caution": "Some of these results are doubtful; see the notes after them.", "structure": {"cell": {"a": 6.326, "c": 9.729}, "sites": [["Cs", "4b", 0, 0.5, 0], ["Nb", "2a", 0, 0, 0.2434], ["O", "2a", 0, 0, 0.0628], ["F", "2a", 0, 0, 0.458], ["F", "8c", 0.2172, 0.2172, 0.2646]], "relaxed_in": "r²SCAN", "starting_structure": "a calculated one from the Alexandria database"}, "values": {"refractive_index_at_long_wavelengths": 1.54, "electronic_permittivity": 2.36, "refractive_index_at_589_nm": 1.55, "refractive_index_at_589_nm_by_polarisation": {"across c": 1.52, "along c": 1.61}, "birefringence_at_long_wavelengths": 0.089, "birefringence_at_589_nm": 0.096, "abbe_number": 59, "onset_of_direct_absorption_at_1_per_μm_eV": 6.49, "onset_above_band_gap_eV": 0.09, "onset_of_direct_absorption_at_10_per_μm_eV": 7.48, "direct_absorption_at_589_nm_per_μm": 0, "efficiency_of_an_ideal_solar_cell_0.5_μm_thick_by_direct_absorption_percent": 0.0}, "ground_state": {"method": "r²SCAN", "program": "dft", "energy_above_hull_meV_per_atom": 7, "magnetic_order": "none"}, "notes_on_the_results": {"notes": ["Every transition is moved up by 1.31 eV, which makes the least direct gap 6.40 eV, as in HSE06. That is also its band gap, to within 0.02 eV.", "The transition across r²SCAN's least direct gap, at a point near k = (0.15, 0.15, 0), is forbidden or nearly so: its Kane energy 2|p|²/m is under 0.01 eV. The first transition at that point whose mean Kane energy is 1 eV or more lies 1.15 eV higher.", "Some polarisation reaches 1 per μm at 6.47 eV, but from 6.63 to 7.23 eV none does, and only at 7.33 eV do they all. By axis, it is first reached at 6.47 eV across c and 7.33 eV along c. In between, the strongest absorption falls back to 0.00 per μm, at 6.96 eV.", "Up to 13 eV, the mean ε₂, smoothed by 0.1 eV, has 7 peaks, of which the lowest in energy and the most prominent are 4.4 at 7.6 eV, 3.6 at 8.2 eV, 1.8 at 9.3 eV and 3.1 at 12.0 eV.", "A weaker band lies below the main absorption, and the onset at 1 per μm may be either's."]}, "run_times": {"this_property": ["HSE06 single point with band energies (9 atoms, 3×3×3 k-mesh, bands at 6 k-points): 11 s on 16 vCPUs (Intel Xeon).", "r²SCAN single point with independent-particle optics (9 atoms, 5×5×5 k-mesh, 79 bands, k·p interpolation between the k-points): 58 s on 4 vCPUs (Intel Xeon).", "r²SCAN single point with independent-particle optics (9 atoms, 5×5×5 k-mesh, 1 k-point for the optics, 27 empty bands): 18 s on 4 vCPUs (Intel Xeon).", "Together these used 8.0 vCPU-minutes."]}}